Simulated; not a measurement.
{"formula": "NaLuS2", "space_group": "R-3m", "property": "lattice thermal conductivity", "of": {"temperature_K": 600}, "method": {"name": "the phonons' Boltzmann equation with three-phonon, four-phonon and isotope scattering, and wave-like tunnelling between branches, on forces from r²SCAN", "program": "The DFT code, phono3py 4.13 and FourPhonon 1.3, with our own scripts for the force constants", "known_error": "In our test of r²SCAN near 300 K on 7 crystals with such strongly damped phonons, it was typically a factor of 1.4 from the measured value, and mostly too low."}, "notes": ["The conductivity is a mean over directions, for the perfect lattice as it is at 0 K, whether or not that survives to this temperature.", "The force constants were fitted to the forces in 108 randomly displaced supercells, with Born charges found by perturbation theory with r²SCAN.", "The strongest bonds set the cubic forces' share, which says little of a loosely held atom.", "The carriers' medians are weighted by the heat that each mode carries, and that of the free path needn't be the product of the other two. These medians follow whichever modes still carry the heat, so more scattering can raise them.", "The carriers' speed along a direction is only its part that way, and the figures that name no direction are of the mean.", "Branches are counted from the lowest at each wavevector.", "The phonons' mesh has 3,969 wavevectors, and a listed mode's share of the heat is that of all its equivalent wavevectors together. The modes nearest Γ also stand for the longer waves that the mesh misses, so their shares, and those of the lowest frequencies, depend on the mesh. The four-phonon rates are sampled at random, so the lifetime and share of a mode that is scattered mostly that way can be far off.", "Tunnelling between branches is in the conductivity, and is left out of the shares of the heat and of the medians.", "The grains' walls are taken to scatter every phonon. The values by axis within one grain have the bulk crystal's tunnelling.", "Wavevectors q are in the reciprocal axes of the conventional cell.", "The remaining notes are on the crystal's structure and ground state.", "The gap in r²SCAN is typically 20 to 30% too narrow, by our tests."], "caution": "Some of these results are doubtful; see the notes after them.", "structure": {"cell": {"a": 3.886, "c": 19.825}, "sites": [["Na", "3a", 0, 0, 0], ["Lu", "3b", 0, 0, 0.5], ["S", "6c", 0, 0, 0.2414]], "relaxed_in": "r²SCAN", "starting_structure": "a measured one from the Crystallography Open Database"}, "values": {"conductivity_W_per_m_K": 2.1, "conductivity_by_axis_W_per_m_K": {"a": 2.6, "b": 2.6, "c": 1.1}, "isotopically_pure_conductivity_W_per_m_K": 2.1, "conductivity_in_100_nm_grains_W_per_m_K": 1.7, "conductivity_by_axis_within_one_100_nm_grain_W_per_m_K": {"a": 2.2, "b": 2.2, "c": 0.69}, "frequency_below_which_heat_is_carried_in_100_nm_grains_cm-1": {"50%": 75, "90%": 154}, "percent_of_heat_by_the_lowest_three_branches_in_100_nm_grains": 87, "lattice_thermal_diffusivity_mm2_per_s": 1.1, "isochoric_heat_capacity_MJ_per_m3_K": 1.88, "heat_carriers": {"median_free_path_nm": 8.8, "median_speed_km_per_s": 2.2, "median_lifetime_ps": 4.6, "percent_of_heat_capacity_that_carries_half_the_heat": 2.6}, "heat_carriers_along_the_best_direction": {"median_speed_km_per_s": 1.6, "median_lifetime_ps": 4.3, "percent_of_heat_capacity_that_carries_half_the_heat": 2.1}, "heat_carriers_along_the_worst_direction": {"median_speed_km_per_s": 1.8, "median_lifetime_ps": 15, "percent_of_heat_capacity_that_carries_half_the_heat": 0.08}, "frequency_below_which_heat_is_carried_cm-1": {"50%": 66, "90%": 134}, "percent_of_heat_by_frequency_cm-1": {"0 to 25": 18, "25 to 50": 19, "50 to 75": 21, "75 to 100": 24, "100 to 125": 8, "125 to 150": 2, "150 to 175": 2, "175 to 200": 1, "200 to 225": 2, "over 225": 5}, "percent_of_heat_by_branch": {"1": 18, "2": 34, "3": 38, "4": 1, "5": 2, "6": 1, "7 to 12": 6}, "modes_that_carry_the_most_heat": [{"branch": 3, "at": "q = (1/21, 0, 0)", "equivalent_wavevectors": 6, "frequency_cm-1": 23, "speed_km_per_s": 4.9, "lifetime_ps": 27, "percent_of_heat": 3.8}, {"branch": 3, "at": "q = (0, 0, 1/3)", "equivalent_wavevectors": 2, "frequency_cm-1": 22, "speed_km_per_s": 3.8, "lifetime_ps": 88, "percent_of_heat": 3.6}, {"branch": 2, "at": "q = (1/21, 0, 1/3)", "equivalent_wavevectors": 6, "frequency_cm-1": 19, "speed_km_per_s": 2.6, "lifetime_ps": 73, "percent_of_heat": 3.0}, {"branch": 1, "at": "q = (0, 1/21, 1/3)", "equivalent_wavevectors": 6, "frequency_cm-1": 20, "speed_km_per_s": 2.6, "lifetime_ps": 54, "percent_of_heat": 2.3}, {"branch": 2, "at": "q = (1/21, 0, 0)", "equivalent_wavevectors": 6, "frequency_cm-1": 14, "speed_km_per_s": 3.0, "lifetime_ps": 31, "percent_of_heat": 1.6}, {"branch": 1, "at": "q = (1/21, 0, 1/3)", "equivalent_wavevectors": 6, "frequency_cm-1": 18, "speed_km_per_s": 2.5, "lifetime_ps": 36, "percent_of_heat": 1.3}, {"branch": 3, "at": "q = (1/21, 1/21, 0)", "equivalent_wavevectors": 6, "frequency_cm-1": 40, "speed_km_per_s": 4.7, "lifetime_ps": 12, "percent_of_heat": 1.2}, {"branch": 3, "at": "q = (0, 1/21, 1/3)", "equivalent_wavevectors": 6, "frequency_cm-1": 30, "speed_km_per_s": 4.0, "lifetime_ps": 12, "percent_of_heat": 1.2}], "heat_capacity_weighted_anharmonic_linewidth_percent_of_frequency": 4.6, "that_linewidth_without_four_phonon_scattering_percent": 3.0, "cubic_forces_at_classical_thermal_displacements_percent_of_harmonic": 27, "four_phonon_percent_of_heat_carrying_phonons_scattering": 16, "tunnelling_percent_of_conductivity": 6}, "ground_state": {"method": "r²SCAN", "program": "dft", "energy_above_hull_meV_per_atom": 0, "magnetic_order": "none"}, "notes_on_the_results": {"notes": ["The conductivity would be 23% higher without four-phonon scattering, and 2% lower in the relaxation-time approximation.", "Our own correction for the longest sound waves, which phono3py's mesh samples poorly, gives 7% of the conductivity.", "Tunnelling isn't calculated again for the mean values without four-phonon scattering, with one isotope of each element and in grains, but is held at 0.12 W/(m K).", "By the fitted force constants, the lowest optical mode at Γ is 123 cm⁻¹, moving the atoms mostly perpendicular to c, with 75% of its kinetic energy on Na and 20% on Lu; and the lowest mode of the waves that double the cell, at q = (0, 0, 3/2), is 41 cm⁻¹, moving the atoms mostly perpendicular to c, with 81% of its kinetic energy on Lu and 19% on S.", "At 600 K its phonons are strongly damped. Heat then also shifts their frequencies, which is left out, and can change the value by a third or more.", "A separate calculation of its harmonic spectrum, by frozen waves, found no imaginary mode at its own wavevectors."]}, "run_times": {"this_property": ["Drawing of randomly displaced supercells: 1 s on 4 vCPUs (Intel Xeon).", "r²SCAN single point, 104 runs: from 12 s (16 atoms, 18 k-points) to 60 s (32 atoms, 12 k-points) on 4 vCPUs, summing to 42 min.", "r²SCAN single point, 8 runs: from 11 s (28 atoms, 18 k-points) to 19 s (32 atoms, 24 k-points) on 16 vCPUs (AMD EPYC), summing to 2.1 min.", "r²SCAN DFPT permittivity and Born charges with their ground state (4 atoms, 108 k-points, further k-points of its own for the field's response): 9 s on 4 vCPUs (AMD EPYC).", "phono3py and FourPhonon, phonon Boltzmann transport with three-phonon scattering and randomly sampled four-phonon processes, after a fit of force constants to given forces (4 atoms, 3,969 three-phonon q-points): 3.0 min on 16 vCPUs (Intel Xeon).", "Together these used 4.2 vCPU-hours."]}}